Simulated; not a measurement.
{"step": "Al(C2H5)2(Cp)* → Al(C2H5)2* + (Cp)*", "abbreviations": {"Cp": "cyclopentadienyl, C5H5"}, "face": "NiAl(100)", "about": "Part of a network of reactions for the thermal atomic layer deposition of NiAl on itself. The slab was cut from the crystal at rev-vdW-DF2's lattice (a = 2.881 Å), and is 8.6 Å thick, with its lowest 57% of atoms held and Al outermost. In rev-vdW-DF2 its surface energy is 26% above that of the lowest face that was tried, (110), at chemical potentials midway between those of the film's equilibria with its two neighbouring solids. In rev-vdW-DF2's tests of this slab with Cl, CO and an adatom, a finer k-mesh than the energies' moved an energy of adsorption by up to 0.02 eV (1.4%), a wider cell (where the site was the same) by 0.007 eV (0.4%), and more held layers by 0.03 eV (1.9%), where the percentages are of those energies' mean size.", "method": "Plane-wave PAW DFT in our DFT code. rev-vdW-DF2 made the structures and vibrations, from starts that learned potentials proposed, and r²SCAN+rVV10, optB88-vdW and RPBE are single points on those structures. optB88-vdW is close kin to rev-vdW-DF2, so their agreement shows little, and RPBE has no dispersion, so it binds large fragments too weakly. A star marks what is adsorbed. Each fragment is alone in its cell on a clean face, where a film that grows is crowded and rough. Energies are electronic, with no zero-point energy unless they say so. The slab is Al72Ni54, with its lowest 72 atoms held, in a cell of 1.49 nm² by 27.5 Å, with a dipole correction. Its k-mesh is 2×2 shifted for structures and 3×3 shifted for energies, which are extrapolated from a Gaussian smearing of 0.2 eV. Each energy had a search for lower electronic states. rev-vdW-DF2's also tested for a magnet, and the other methods have spin only where it found one. Wavenumbers are with the slab held still, so by the reduced mass the stretch of a bond to one of its atoms is too low, by up to about half where that atom is much the lighter. Reactants and products are each at their lowest found, and apart, from runs that aren't among those timed here. Free molecules and solids were relaxed in rev-vdW-DF2 too, in cells and meshes of their own, and each method has one cutoff for them and the slab. Atoms count as bonded within 1.22 times the sum of their covalent radii plus 0.1 Å, and hollows of different stacking aren't told apart.", "search": "The learned potential PET-MAD began 32 scans, and refined the lowest, which it also tried at 24 other places. Another learned potential climbed from 32 copies of the lowest tops. DFT tried 3 of the lowest paths, and a lower one may exist. Moves between sites and conformers are taken to be faster than the step. One calculator jumped between all these structures, which is the likely cause of any warning on its trajectory's energy.", "known_errors": ["Against 15 barriers of small molecules on Ru, Rh, Ir and NiAl, derived from measurements (three are those of functionals that match molecular beams, one of them RPBE), the mean absolute error was 0.41 eV (46% of the mean size) in rev-vdW-DF2, 0.50 (55%) in r²SCAN+rVV10, 0.35 (39%) in optB88-vdW and 0.16 (18%) in RPBE. On average rev-vdW-DF2 put the 7 from the gas 0.56 eV (77%) too low, the 5 splittings on the surface 0.29 eV (31%) too low and the 3 recombinations 0.28 eV (22%) too high. In rev-vdW-DF2, 29 differences between them of over 0.2 eV (0.87 on average) were 58% off, and 86% had the right sign. So rev-vdW-DF2 missed our pass mark (0.2 eV and 25%, with differences under 50% off and 85% right in sign). RPBE met it. Trends between faces are barely tested. No measured case had a halogen, a precursor or a large ligand, or was on Mo or a silicide.", "In all 26 whole reactions that were checked against tabulated enthalpies (of metal halides, carbonyls and RuO₄), all four methods put the way from the gaseous precursor to the film too far uphill, by a mean 1.6 to 1.9 eV a molecule (47% to 57% of the mean size). Their spread doesn't show this error, and how it's shared among the steps is unknown.", "A random 162 steps were searched again on PET-MAD alone, about three times as hard and from another seed. In rev-vdW-DF2 its top was over 0.1 eV lower (about 14% of a typical barrier) in 24, and that much higher in 11. Only 10 of the lower ones were converged saddles that lead to the products, and those were at most 0.5 eV lower.", "As a test of the program alone, VASP made r²SCAN+rVV10 single points on the same structures for 1099 steps of smaller fragments without spin. Its barriers differed from our DFT code's by a mean 0.004 eV (0.6% of their mean size), and by at most 0.03."], "outcome": "In DFT a rough band between a minimum of the reactants and one of the products showed no saddle above both, so the top is the highest minimum on it.", "top_above_the_reactants_eV": {"rev-vdW-DF2": 0.23, "r²SCAN+rVV10": 0.18, "optB88-vdW": 0.22, "RPBE": 0.04, "range": "0.19 eV, 113% of their mean size (0.05 eV without RPBE)"}, "top_above_the_free_molecule_eV": {"rev-vdW-DF2": -2.67, "r²SCAN+rVV10": -2.86, "optB88-vdW": -2.76, "RPBE": -1.07, "range": "1.79 eV, 76% of their mean size (0.19 eV without RPBE)", "signs": "agree"}, "reaction_energy_eV": {"rev-vdW-DF2": -0.58, "r²SCAN+rVV10": -0.66, "optB88-vdW": -0.52, "RPBE": -0.84, "range": "0.32 eV, 49% of their mean size (0.14 eV without RPBE)", "signs": "agree"}, "rates": {"about": "By transition-state theory, at kT/h over the highest in free energy of the top and the two sides, with no tunnelling, diffusion or count of equivalent paths. Where two fragments meet, a constant is per site, and is to be multiplied by both coverages. The adsorbate's atoms vibrate harmonically on a rigid slab, with imaginary modes and those under 50 cm⁻¹ raised to that, which understates the entropy of what is loosely bound.", "°C": [200, 300, 400], "forward": {"rev-vdW-DF2_zero_point_change_to_the_top_eV": 0.04, "rev-vdW-DF2_prefactor_over_the_top_at_300_°C_per_s": "1.9e+14", "log10_rate_constant_per_s": {"rev-vdW-DF2": [11.3, 12.0, 12.4], "r²SCAN+rVV10": [11.8, 12.4, 12.7], "optB88-vdW": [11.4, 12.0, 12.4], "RPBE": [13.0, 13.1, 13.1], "range": [1.7, 1.1, 0.7], "range_without_RPBE": [0.5, 0.4, 0.3]}}, "backward": {"rev-vdW-DF2_zero_point_change_to_the_top_eV": 0.02, "rev-vdW-DF2_prefactor_over_the_top_at_300_°C_per_s": "1.6e+13", "log10_rate_constant_per_s": {"rev-vdW-DF2": [4.3, 5.9, 7.0], "r²SCAN+rVV10": [4.0, 5.7, 6.8], "optB88-vdW": [5.0, 6.4, 7.5], "RPBE": [3.2, 4.8, 5.9], "range": [1.8, 1.6, 1.6], "range_without_RPBE": [1.0, 0.7, 0.7]}}, "from_the_gas": {"about": "Of an ideal gas that is trapped at every collision, and then either leaves or takes this step, on 15 sites a nm².", "collisions_per_site_and_s_at_10_Pa": [6600.0, 6000.0, 5500.0], "log10_chance_per_collision": {"rev-vdW-DF2": [0.0, 0.0, 0.0], "r²SCAN+rVV10": [0.0, 0.0, 0.0], "optB88-vdW": [0.0, 0.0, 0.0], "RPBE": [0.0, 0.0, 0.0], "range": [0.0, 0.0, 0.0], "range_without_RPBE": [0.0, 0.0, 0.0]}}}, "in_rev-vdW-DF2": {"apart": {"Al(C2H5)2(Cp)*": "Al to 2 Al; C to 1 Al (×5)", "Al(C2H5)2*": "Al to 4 Al; C to 1 Al", "(Cp)*": "C to 1 Al (×5)"}, "along_the_path": {"before": {"eV_against_the_top_on_the_structures_mesh": 0.0, "parting_Al1–C24_Å": 2.71, "bonded": "Al to 2 Al; C to 1 Al (×4)"}, "top": {"eV_against_the_top_on_the_structures_mesh": 0.0, "parting_Al1–C24_Å": 2.71, "bonded": "Al to 2 Al; C to 1 Al (×4)"}, "after": {"eV_against_the_top_on_the_structures_mesh": -0.61, "parting_Al1–C24_Å": 5.41, "bonded": "Al to 4 Al; C to 1 Al (×5)"}}, "at_the_top": {"bonds_to_the_slab_Å": {"Al1–Al(s)": [2.62, 3.07], "C16–Al(s)": [2.05], "C18–Al(s)": [2.45], "C22–Al(s)": [2.07], "C24–Al(s)": [2.09]}, "own_bonds_Å": {"Al1–C2": 2.0, "C2–C5": 1.54, "Al1–C9": 1.99, "C9–C12": 1.54, "C16–C18": 1.49, "C18–C20": 1.38, "C20–C22": 1.47, "C16–C24": 1.57, "C22–C24": 1.58}, "bader_charge_e": "not given, as its basins were doubtful", "work_function_eV": {"clean": 4.24, "with_it": 4.07}, "largest_move_of_a_slab_atom_Å": 0.09, "wavenumbers_cm-1": "34 43 59 69 83 90 91 116 136 150 167 214 216 232 248 254 316 326 385 507 535 541 563 599 611 676 738 760 807 826 883 890 896 913 924 929 947 970 980 981 990 1056 1073 1130 1161 1168 1199 1205 1210 1227 1307 1356 1361 1381 1390 1437 1443 1450 1455 1467 2812 2859 2879 2898 2901 2916 2920 2950 2963 2969 2972 2977 2980 3061 3079", "structure_Å": "Al1 0.00 0.00 2.52; C2 -0.98 -1.52 3.37; H3 -1.49 -1.06 4.24; H4 -1.79 -1.86 2.70; C5 -0.17 -2.74 3.84; H6 -0.81 -3.49 4.36; H7 0.30 -3.26 2.99; H8 0.63 -2.46 4.54; C9 0.77 1.35 3.76; H10 -0.11 1.95 4.05; H11 1.43 2.07 3.23; C12 1.46 0.80 5.02; H13 1.76 1.60 5.72; H14 0.80 0.12 5.58; H15 2.37 0.23 4.77; C16 3.40 0.01 1.91; H17 3.15 0.81 2.62; C18 4.71 -0.62 2.22; H19 5.60 -0.06 2.50; C20 4.62 -2.00 2.28; H21 5.44 -2.66 2.56; C22 3.27 -2.48 1.95; H23 2.90 -3.28 2.62; C24 2.37 -1.18 1.94; H25 1.85 -1.18 2.92; Al(s) -0.58 0.78 0.09; Al(s) 1.42 -1.22 0.08; Al(s) 3.46 0.79 0.02; Al(s) 5.50 -1.25 -0.02; Al(s) 3.43 -3.27 0.04"}}, "notes": ["Whatever has over nine atoms other than H is in a wider cell than the rest. Each energy is taken against its own cell's clean slab.", "Another path has a saddle in rev-vdW-DF2, at +0.43 eV from this top.", "No barrier was sought between the gas and its adsorbed state."], "doubts": ["Some of these results are doubtful; see the notes after them."], "notes_on_the_results": {"doubts": ["Al(C2H5)2(Cp)* has a ring that lies on the slab, and holds its Al by only one carbon, so it's well on the way to splitting."]}, "run_times": ["a search for a fragment's poses with the learned potential PET-MAD (151 atoms): 2,177 s on 16 vCPUs (Intel Xeon).", "a search for a step's saddles with the learned potential PET-MAD (151 atoms): 2,069 s on 16 vCPUs (AMD EPYC).", "rev-vdW-DF2 search for a saddle and its ends in our DFT code, with the learned potential PET-MAD choosing the steps, 2 runs (151 atoms): 1,517 to 3,479 s each on 16 vCPUs (AMD EPYC, Intel Xeon).", "rev-vdW-DF2 relaxation of a slab in our DFT code (126 atoms): 69 s on 16 vCPUs (Intel Xeon).", "rev-vdW-DF2 single point on a slab in our DFT code, with a search for lower electronic states, 3 runs (126 to 151 atoms): 41 to 721 s each on 16 vCPUs (AMD EPYC).", "r²SCAN+rVV10 single point on a slab in our DFT code, with a search for lower electronic states, 2 runs (126 to 151 atoms): 301 to 311 s each on 16 vCPUs (AMD EPYC, Intel Xeon).", "optB88-vdW single point on a slab in our DFT code, with a search for lower electronic states, 2 runs (126 to 151 atoms): 185 to 259 s each on 16 vCPUs (Intel Xeon).", "RPBE single point on a slab in our DFT code, with a search for lower electronic states, 2 runs (126 to 151 atoms): 151 to 196 s each on 16 vCPUs (Intel Xeon).", "searches for saddles and their ends with a learned potential, and not DFT (151 atoms): 12 s on one shared H100.", "rev-vdW-DF2 force constants of an adsorbate by finite differences in our DFT code, 5 runs (151 atoms): 816 to 2,145 s each on 16 vCPUs (AMD EPYC, Intel Xeon)."]}